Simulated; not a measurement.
{"formula": "LaPd2Sb2", "space_group": "P4/nmm", "property": "electron–phonon coupling and superconductivity", "method": {"name": "An attempt at harmonic phonons and their coupling to the electrons by linear response in r²SCAN, without spin–orbit coupling", "program": "dft", "known_error": "In our tests, several metals that have been made had an imaginary phonon in PBEsol, and of the 48 that didn't, three had one in r²SCAN."}, "caution": "The crystal's structure or ground state is in some doubt; see the notes after the results.", "values": {"electron_phonon_coupling_lambda": null, "superconducting_temperature_K": null}, "structure": {"origin_choice": 2, "cell": {"a": 4.684, "c": 10.472}, "sites": [["La", "2c", 0.25, 0.25, 0.2415], ["Pd", "2a", 0.75, 0.25, 0], ["Pd", "2c", 0.25, 0.25, 0.624], ["Sb", "2b", 0.75, 0.25, 0.5], ["Sb", "2c", 0.25, 0.25, 0.8728]], "relaxed_in": "r²SCAN", "starting_structure": "a calculated one from the Materials Project"}, "measured": ["The measured superconducting critical temperature is 1.4 K, by magnetisation and resistivity (Ganesanpotti et al., Journal of Alloys and Compounds, 2013).", "The measured Sommerfeld coefficient is 6.89 mJ/K² per mole of formula units, from the heat capacity (Ganesanpotti et al., Journal of Alloys and Compounds, 2013).", "A measured coefficient includes the enhancement of the electrons' mass by phonons and by spin fluctuations."], "ground_state": {"method": "r²SCAN", "program": "dft", "energy_above_hull_meV_per_atom": 0, "magnetic_order": "none"}, "notes_on_the_results": {"notes": ["No value is given. In r²SCAN it has an imaginary harmonic phonon, of 3.1i meV at Γ. The crystal may distort, or be held by its atoms' own motion, or the functional may be wrong. A mode this small can also come from too few k-points. Over the two modes of that frequency, Pd has 61% of the atoms' mean square displacement and Sb 36%. That displacement is 100% in the plane of a and b. Of the mean square motion between Pd and its nearest neighbours (Sb), 1% is along the bonds and the rest across them.", "The remaining notes are on the crystal's structure and ground state.", "Learned potentials relaxed some other structures of this formula and put them higher, and DFT didn't calculate them, so one may still be lower."]}, "run_times": {"this_property": ["r²SCAN single point, 2 runs (10 atoms): 7 s (75 k-points) and 18 s (384 k-points) on 4 vCPUs (AMD EPYC).", "r²SCAN relaxation (10 atoms, 192 k-points, 2 steps): 7 s on 16 vCPUs (AMD EPYC).", "r²SCAN DFPT electron–phonon coupling with its ground state, Boltzmann resistivity and Eliashberg equations, stopped early after an imaginary phonon (10 atoms, 216 k-points, 8-point q-mesh): 5.1 min on 60 vCPUs (Intel Xeon).", "Together these used 5.2 vCPU-hours."]}}